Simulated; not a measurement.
{"formula": "Cu2FeAsO6", "space_group": "P1", "property": "refractive index and optical absorption", "method": {"name": "r²SCAN+U by independent particles, moved to HSE06's gap, without excitons, local fields, phonons or spin–orbit coupling", "program": "dft", "known_error": "We have no test on magnets, and in our tests on 54 other crystals with direct gaps over 1.2 eV, it missed the refractive index measured below the gap by 3% on average."}, "notes": ["The onsets share the error of HSE06's gap. In our tests on 44 magnetic insulators of 3d metals, HSE06 missed the measured gap, mostly an edge of absorption, by 0.7 eV on average, and was usually too wide.", "The remaining notes are on the crystal's structure and ground state.", "r²SCAN binds monovalent Cu in oxides too weakly against divalent Cu and the metal, by about 0.1 eV for each Cu atom in our test against measurement. So it makes Cu₂O unstable against CuO and Cu, though the real one is stable.", "r²SCAN+U can choose the wrong magnetic order, or give one to a crystal that really has none."], "caution": "Some of these results are doubtful; see the notes after them.", "structure": {"cell": {"a": 4.975, "b": 5.032, "c": 5.251, "alpha": 65.07, "beta": 62.46, "gamma": 60.73}, "sites": [["Cu", "1a", 0, 0, 0], ["Cu", "1a", 0.4921, 0.4928, 0.5268], ["Fe", "1a", 0.2091, 0.2179, 0.3807], ["As", "1a", 0.6939, 0.7022, 0.91], ["O", "1a", 0.0596, 0.7973, 0.7101], ["O", "1a", 0.3337, 0.5888, 0.1964], ["O", "1a", 0.423, 0.0446, 0.7225], ["O", "1a", 0.5984, 0.9301, 0.1666], ["O", "1a", 0.7968, 0.4544, 0.6879], ["O", "1a", 0.906, 0.3305, 0.1799]], "relaxed_in": "r²SCAN+U (U = 2.5 eV on Fe)", "starting_structure": "a calculated one from the Alexandria database"}, "values": {"refractive_index_at_long_wavelengths": 2.33, "electronic_permittivity": 5.44, "refractive_index_at_589_nm": 2.53, "refractive_index_at_589_nm_by_polarisation": {"at 12° from b": 2.41, "at 55° from c": 2.46, "at 34° from a": 2.71}, "birefringence_at_long_wavelengths": 0.175, "birefringence_at_589_nm": 0.299, "abbe_number": 5.8, "onset_of_direct_absorption_at_1_per_μm_eV": 2.84, "onset_above_band_gap_eV": 0.12, "onset_of_direct_absorption_at_10_per_μm_eV": 2.84, "direct_absorption_at_589_nm_per_μm": 0, "efficiency_of_an_ideal_solar_cell_0.5_μm_thick_by_direct_absorption_percent": 6.2}, "ground_state": {"method": "r²SCAN+U", "program": "dft", "energy_above_hull_meV_per_atom": 99, "magnetic_order": "antiferromagnetic"}, "notes_on_the_results": {"notes": ["Every transition is moved up by 2.16 eV, which makes the least direct gap 2.84 eV, as in HSE06. The band gap in HSE06 is 2.72 eV, and without phonons nothing is absorbed between the two.", "The transition across r²SCAN+U's least direct gap is weak: its Kane energy 2|p|²/m is 0.10 eV, as a mean over polarisations. No transition at that point up to 3.0 eV higher has a mean Kane energy of 1 eV. But absorption is strong just above that gap, so the transition across the least direct gap doesn't describe the edge.", "The polarisations' onsets lie close together: their spread, from where one reaches 1 per μm to where all do, is 0.02 eV.", "Up to 10 eV, the mean ε₂, smoothed by 0.1 eV, has 5 peaks, of which the lowest in energy and the most prominent are 4.7 at 3.0 eV, 4.8 at 3.6 eV, 3.3 at 4.5 eV and 4.1 at 5.7 eV.", "Sunlight (AM1.5G) offers 3.8 mA/cm² above the band gap of 2.72 eV, of which a film 500 nm thick on a mirror, with no reflection at its front, absorbs 2.8 by direct transitions. With only the radiative loss of a perfect absorber with that gap, a film's efficiency would be 6.2%. That is as uncertain as the absorption near the edge.", "The shift exceeds the gap that it corrects, so the strength of the absorption near the edge is uncertain. Where that absorption is strong, the index is uncertain too, even at long wavelengths. In a magnet one shift for all transitions is crude, and those within an ion's own shell, which colour many such crystals, are missing.", "The remaining notes are on the crystal's structure and ground state.", "The crystal's relaxation began in space group R3 with 10 atoms in the primitive cell, and didn't keep that symmetry.", "Against the structure on which the magnetic orders were first compared, the lowest one's relaxation strains the crystal by up to 3.8% and shifts atoms by up to 0.11 Å.", "The crystal has moments on Cu, which has no U, and in our tests on such compounds the gap in r²SCAN+U was typically a third of HSE06's."]}, "run_times": {"this_property": ["HSE06 single point with band energies (20 atoms, 40 k-points, bands at 6 k-points, spin-polarised): 2.2 min on 16 vCPUs (AMD EPYC).", "r²SCAN+U single point with independent-particle optics, 2 runs (20 atoms, 216 k-points, spin-polarised): 2.3 min (1 k-point for the optics, 35 empty bands) and 44 min (59 empty bands, k·p interpolation between the k-points) on 16 vCPUs (AMD EPYC).", "Together these used 13 vCPU-hours."]}}